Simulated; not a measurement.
{"step": "SiHI* → SiH* + I*", "face": "C54-TiSi₂(111)", "about": "Part of a network of reactions for the thermal atomic layer deposition of TiSi2 on itself. The slab was cut from the crystal at rev-vdW-DF2's lattice (a = 4.805, b = 8.267, c = 8.541 Å), and is 6.9 Å thick, with its lowest 42% of atoms held and Si outermost. In rev-vdW-DF2 it had the lowest surface energy of 26 endings of 9 low-index faces that aren't polar, each in its smallest cell, at chemical potentials midway between those of the film's equilibria with its two neighbouring solids. In rev-vdW-DF2's tests of this slab with Cl, CO and an adatom, a finer k-mesh than the energies' moved an energy of adsorption by up to 0.01 eV (1.1%), a wider cell (where the site was the same) by 0.006 eV (0.5%), and more held layers by 0.04 eV (3.5%), where the percentages are of those energies' mean size. The film is taken to be this form of the crystal, though it may grow in another, or be amorphous.", "method": "Plane-wave PAW DFT in our DFT code. rev-vdW-DF2 made the structures and vibrations, from starts that learned potentials proposed, and r²SCAN+rVV10, optB88-vdW and RPBE are single points on those structures. optB88-vdW is close kin to rev-vdW-DF2, so their agreement shows little, and RPBE has no dispersion, so it binds large fragments too weakly. A star marks what is adsorbed. Each fragment is alone in its cell on a clean face, where a film that grows is crowded and rough. Energies are electronic, with no zero-point energy unless they say so. The slab is Ti24Si48, with its lowest 30 atoms held, in a cell of 1.36 nm² by 22.5 Å, with a dipole correction. Its k-mesh is 2×2 shifted for structures and 3×3 for energies, which are extrapolated from a Gaussian smearing of 0.2 eV. Each energy had a search for lower electronic states. rev-vdW-DF2's also tested for a magnet, and the other methods have spin only where it found one. Wavenumbers are with the slab held still, so by the reduced mass the stretch of a bond to one of its atoms is too low, by up to about half where that atom is much the lighter. Reactants and products are each at their lowest found, and apart, from runs that aren't among those timed here. Atoms count as bonded within 1.22 times the sum of their covalent radii plus 0.1 Å, and hollows of different stacking aren't told apart.", "search": "The learned potential PET-MAD began 18 scans and 40 guesses with the bonds half made, and refined the lowest, which it also tried at 24 other places. Another learned potential climbed from 32 copies of the lowest tops. DFT tried 4 of the lowest paths, and a lower one may exist. Moves between sites and conformers are taken to be faster than the step. One calculator jumped between all these structures, which is the likely cause of any warning on its trajectory's energy.", "known_errors": ["Against 15 barriers of small molecules on Ru, Rh, Ir and NiAl, derived from measurements (three are those of functionals that match molecular beams, one of them RPBE), the mean absolute error was 0.41 eV (46% of the mean size) in rev-vdW-DF2, 0.50 (55%) in r²SCAN+rVV10, 0.35 (39%) in optB88-vdW and 0.16 (18%) in RPBE. On average rev-vdW-DF2 put the 7 from the gas 0.56 eV (77%) too low, the 5 splittings on the surface 0.29 eV (31%) too low and the 3 recombinations 0.28 eV (22%) too high. In rev-vdW-DF2, 29 differences between them of over 0.2 eV (0.87 on average) were 58% off, and 86% had the right sign. So rev-vdW-DF2 missed our pass mark (0.2 eV and 25%, with differences under 50% off and 85% right in sign). RPBE met it. Trends between faces are barely tested. No measured case had a halogen, a precursor or a large ligand, or was on Mo or a silicide.", "A random 162 steps were searched again on PET-MAD alone, about three times as hard and from another seed. In rev-vdW-DF2 its top was over 0.1 eV lower (about 14% of a typical barrier) in 24, and that much higher in 11. Only 10 of the lower ones were converged saddles that lead to the products, and those were at most 0.5 eV lower.", "As a test of the program alone, VASP made r²SCAN+rVV10 single points on the same structures for 1099 steps of smaller fragments without spin. Its barriers differed from our DFT code's by a mean 0.004 eV (0.6% of their mean size), and by at most 0.03."], "outcome": "The top is a saddle that was converged on DFT's forces, with a negative curvature along its mode. DFT relaxations from its two sides gave the structures before and after it. Those could stop at 0.05 eV/Å, so either may be a shelf and no true minimum.", "top_above_the_reactants_eV": {"rev-vdW-DF2": 0.41, "r²SCAN+rVV10": 0.5, "optB88-vdW": 0.41, "RPBE": 0.45, "range": "0.09 eV, 20% of their mean size (0.09 eV without RPBE)"}, "reaction_energy_eV": {"rev-vdW-DF2": -0.12, "r²SCAN+rVV10": -0.03, "optB88-vdW": -0.02, "RPBE": 0.08, "range": "0.20 eV, of values near zero (0.10 eV without RPBE)", "signs": "differ, but only by RPBE's"}, "rates": {"about": "By transition-state theory, at kT/h over the highest in free energy of the top and the two sides, with no tunnelling, diffusion or count of equivalent paths. Where two fragments meet, a constant is per site, and is to be multiplied by both coverages. The adsorbate's atoms vibrate harmonically on a rigid slab, with imaginary modes and those under 50 cm⁻¹ raised to that, which understates the entropy of what is loosely bound.", "°C": [200, 300, 400], "forward": {"rev-vdW-DF2_zero_point_change_to_the_top_eV": -0.03, "rev-vdW-DF2_prefactor_over_the_top_at_300_°C_per_s": "4.4e+12", "log10_rate_constant_per_s": {"rev-vdW-DF2": [8.6, 9.3, 9.8], "r²SCAN+rVV10": [7.6, 8.5, 9.1], "optB88-vdW": [8.6, 9.3, 9.9], "RPBE": [8.1, 8.9, 9.5], "range": [1.0, 0.8, 0.8], "range_without_RPBE": [1.0, 0.8, 0.8]}}, "backward": {"rev-vdW-DF2_zero_point_change_to_the_top_eV": -0.02, "rev-vdW-DF2_prefactor_over_the_top_at_300_°C_per_s": "5.1e+12", "log10_rate_constant_per_s": {"rev-vdW-DF2": [7.3, 8.3, 8.9], "r²SCAN+rVV10": [7.2, 8.2, 8.9], "optB88-vdW": [8.4, 9.2, 9.7], "RPBE": [8.9, 9.6, 10.1], "range": [1.7, 1.4, 1.2], "range_without_RPBE": [1.2, 1.0, 0.8]}}}, "in_rev-vdW-DF2": {"apart": {"SiHI*": "Si to 2 Si and 1 Ti", "I*": "I to 1 Si and 1 Ti", "SiH*": "Si to 3 Si and 2 Ti"}, "along_the_path": {"before": {"eV_against_the_top_on_the_structures_mesh": -0.32, "parting_Si1–I3_Å": 2.51, "bonded": "Si to 2 Si and 1 Ti"}, "top": {"eV_against_the_top_on_the_structures_mesh": 0.0, "parting_Si1–I3_Å": 3.38, "bonded": "Si to 2 Si and 1 Ti; I to 1 Si"}, "after": {"eV_against_the_top_on_the_structures_mesh": -0.33, "parting_Si1–I3_Å": 5.72, "bonded": "Si to 3 Si and 2 Ti; I to 1 Si and 1 Ti"}}, "at_the_top": {"bonds_to_the_slab_Å": {"Si1–Si(s)": [2.4, 2.47], "Si1–Ti(s)": [2.45], "I3–Si(s)": [2.63]}, "own_bonds_Å": {"Si1–H2": 1.5}, "bader_charge_e": -0.49, "bader_charges_e": {"Si1": 0.53, "H2": -0.59, "I3": -0.43}, "work_function_eV": {"clean": 4.68, "with_it": 4.87}, "d_band_centre_of_the_bonded_atoms_when_clean_eV": 1.13, "largest_move_of_a_slab_atom_Å": 0.27, "wavenumbers_cm-1": "49i 21 50 113 216 294 424 432 2126", "structure_Å": "Si1 0.00 0.00 1.07; H2 0.93 0.06 2.24; I3 -2.13 -2.06 2.69; Ti(s) -1.33 0.08 -0.99; Si(s) 0.67 -1.51 -0.66; Si(s) -0.06 2.27 0.10; Si(s) -2.79 -1.70 0.18"}}, "run_times": ["a search for a fragment's poses with the learned potential PET-MAD (75 atoms): 90 s on 16 vCPUs (AMD EPYC).", "a search for a step's saddles with the learned potential PET-MAD (75 atoms): 297 s on 16 vCPUs (AMD EPYC).", "rev-vdW-DF2 search for a saddle and its ends in our DFT code, with the learned potential PET-MAD choosing the steps, 2 runs (75 atoms): 274 to 642 s each on 16 vCPUs (AMD EPYC).", "rev-vdW-DF2 relaxation of a slab in our DFT code (72 atoms): 25 s on 16 vCPUs (AMD EPYC).", "rev-vdW-DF2 single point on a slab in our DFT code, with a search for lower electronic states, 3 runs (72 to 75 atoms): 15 to 186 s each on 16 vCPUs (AMD EPYC).", "r²SCAN+rVV10 single point on a slab in our DFT code, with a search for lower electronic states, 2 runs (72 to 75 atoms): 68 to 83 s each on 16 vCPUs (AMD EPYC).", "optB88-vdW single point on a slab in our DFT code, with a search for lower electronic states, 2 runs (72 to 75 atoms): 23 to 26 s each on 16 vCPUs (AMD EPYC).", "RPBE single point on a slab in our DFT code, with a search for lower electronic states, 2 runs (72 to 75 atoms): 30 to 31 s each on 16 vCPUs (AMD EPYC).", "searches for saddles and their ends with a learned potential, and not DFT (75 atoms): 16 s on one shared H100.", "rev-vdW-DF2 force constants of an adsorbate by finite differences in our DFT code (75 atoms): 145 s on 16 vCPUs (AMD EPYC)."]}